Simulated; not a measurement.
{"material": "amorphous Ta₀.₇La₀.₃O₂.₂ on Si", "family": "amorphous insulators on silicon, germanium and other cubic channels", "design": {"channel": "Si", "host": "Ta", "guest": "La", "share": 0.3, "nitrogen": 0}, "what": "one periodic stack of amorphous Ta₀.₇La₀.₃O₂.₂ and Si(001), with two interfaces", "formula": "La10Ta24O91Si88", "method": "A stack is periodic, with two abrupt interfaces on Si(001), and has no native oxide, interlayer, hydrogen or fixed charge. The insulator has just enough extra anions to take the electrons of the faces' cut bonds. The insulator was melted and quenched between the faces by the learned potential PET-MAD, with every mass set to 25 u, under restraints that keep the channel whole, its back bonds free of anions, the anions apart and the film unpolarised. Then r²SCAN relaxed it for up to about eight steps at one k-point, with the channel's inner planes held, and lined up the two sides by the potentials at their atoms. The insulator's edges are medians over 6 cells of the glass alone, which PET-MAD quenched and r²SCAN relaxed. They are from PBE0 with 1/ε∞ of exact exchange, in one snapshot of PET-MAD's zero-point and 300 K vibrations. The channel's edges are HSE06's at r²SCAN's lattice, with the valence edge raised as spin–orbit coupling raises r²SCAN's. The code is our DFT code, but for the channel's lattice and spin–orbit shift and the glass's ε∞, which are VASP's.", "check_against_measurements": {"summary": "This method failed its check, against internal photoemission from one group on 12 channels and photoemission from seven groups on silicon. Between channels, a change in the insulator's conduction edge over the channel's valence edge was 0.68 eV off (root mean square), where 0.5 was allowed and predicting no change gives 0.70. A change of insulator was 0.69 eV off for electrons, against 0.64, and 0.87 for holes, against 0.92. Without silica, both were about twice as far off as predicting no change. Against internal photoemission, the conduction edges of insulators other than silica lay 0.5 eV too low on silicon, on average, and 0.5 eV too high on germanium. Barriers for holes were 0.7 eV too high on average, and Al₂O₃'s and HfO₂'s on silicon 0.9 to 2.3 eV too high. Nine of the alloy channels weren't compared, SiGe among them. The channel's gap, which the barrier for electrons subtracts, is unchecked, as are the density, the permittivity and the bonds.", "properties": {}}, "caveats": ["The potential feels no long-range field, and it sets where the ions near the interface end up, and so the interface's dipole. Melting eight pairs again in r²SCAN moved their mean barriers by up to 0.7 eV, and the standard errors leave that out.", "A stack has a gap if r²SCAN gives it over 0.3 eV at its one k-point. The others are averaged in, and the mean is unsound if they are the majority.", "By our own rule, a cell is partly crystallised if its cations' strongest Bragg peak is over half a perfect crystal's. Glassy ones have 0.15 to 0.4 of it, and some lie between.", "The hybrid's gaps of these glasses can miss those of real films by about 2 eV either way. Silica's is 9.9 eV against a measured 8.9 (Afanas'ev and Stesmans, 2000)."], "against_photoemission": "This very pair wasn't compared. In the check's Ta₂O₅ on Si, the barrier for holes is 0.53 eV above one group's measured value. This design may miss by another amount.", "this_stack": {"electron_barrier_ev": 1.58, "hole_barrier_ev": 3.027, "r2scan_gap_at_one_k_point_ev": 1.255}, "mean_of_all_stacks": {"electron_barrier_ev": 1.261, "hole_barrier_ev": 3.346, "percent_with_a_gap": 100.0}, "partly_crystallised": false, "strongest_bragg_peak_of_the_cations": 0.299, "mean_atom_of_the_channel_faces": {"bonds_to_insulator_anions": 2.0, "bonds_to_insulator_cations": 0.0, "bonds_along_the_face": 0.0, "share_with_under_four_bonds": 0.0}, "largest_force_left_ev_angstrom": 0.376, "quench_ps": 13.8, "structure_from_learned_potential": {"lattice_angstrom": [[10.88, 0.0, 0.0], [0.0, 10.88, 0.0], [0.0, 0.0, 31.364]], "sites_fractional": [["Si", 0.0131, 0.0301, 0.4344], ["Si", 0.2225, 0.2282, 0.4305], ["Si", 0.0177, 0.5093, 0.4337], ["Si", 0.2229, 0.7171, 0.4353], ["Si", 0.5165, 0.0152, 0.4336], ["Si", 0.7242, 0.221, 0.4359], ["Si", 0.5197, 0.5235, 0.4343], ["Si", 0.7298, 0.7291, 0.4359], ["Si", 0.1205, 0.372, 0.388], ["Si", 0.3708, 0.1194, 0.3908], ["Si", 0.1205, 0.8737, 0.3948], ["Si", 0.3725, 0.6235, 0.391], ["Si", 0.6231, 0.3724, 0.3933], ["Si", 0.8717, 0.1284, 0.3898], ["Si", 0.6252, 0.8721, 0.3915], ["Si", 0.8738, 0.6226, 0.3927], ["Si", 0.995, 0.2503, 0.3456], ["Si", 0.247, 0.9934, 0.3481], ["Si", 0.9969, 0.7508, 0.3488], ["Si", 0.2508, 0.4971, 0.3468], ["Si", 0.4966, 0.2498, 0.3483], ["Si", 0.7501, 0.997, 0.3474], ["Si", 0.4977, 0.7504, 0.3476], ["Si", 0.7494, 0.497, 0.3486], ["Si", 0.125, 0.125, 0.3035], ["Si", 0.375, 0.375, 0.3035], ["Si", 0.125, 0.625, 0.3035], ["Si", 0.375, 0.875, 0.3035], ["Si", 0.625, 0.125, 0.3035], ["Si", 0.875, 0.375, 0.3035], ["Si", 0.625, 0.625, 0.3035], ["Si", 0.875, 0.875, 0.3035], ["Si", 0.0, 0.0, 0.2602], ["Si", 0.25, 0.25, 0.2602], ["Si", 0.0, 0.5, 0.2602], ["Si", 0.25, 0.75, 0.2602], ["Si", 0.5, 0.0, 0.2602], ["Si", 0.75, 0.25, 0.2602], ["Si", 0.5, 0.5, 0.2602], ["Si", 0.75, 0.75, 0.2602], ["Si", 0.125, 0.375, 0.2168], ["Si", 0.375, 0.125, 0.2168], ["Si", 0.125, 0.875, 0.2168], ["Si", 0.375, 0.625, 0.2168], ["Si", 0.625, 0.375, 0.2168], ["Si", 0.875, 0.125, 0.2168], ["Si", 0.625, 0.875, 0.2168], ["Si", 0.875, 0.625, 0.2168], ["Si", 0.0, 0.25, 0.1734], ["Si", 0.25, 0.0, 0.1734], ["Si", 0.0, 0.75, 0.1734], ["Si", 0.25, 0.5, 0.1734], ["Si", 0.5, 0.25, 0.1734], ["Si", 0.75, 0.0, 0.1734], ["Si", 0.5, 0.75, 0.1734], ["Si", 0.75, 0.5, 0.1734], ["Si", 0.125, 0.125, 0.1301], ["Si", 0.375, 0.375, 0.1301], ["Si", 0.125, 0.625, 0.1301], ["Si", 0.375, 0.875, 0.1301], ["Si", 0.625, 0.125, 0.1301], ["Si", 0.875, 0.375, 0.1301], ["Si", 0.625, 0.625, 0.1301], ["Si", 0.875, 0.875, 0.1301], ["Si", 0.0026, 0.9996, 0.0859], ["Si", 0.2477, 0.2511, 0.0854], ["Si", 0.0026, 0.5023, 0.0855], ["Si", 0.2471, 0.7512, 0.0871], ["Si", 0.5022, 0.0034, 0.0858], ["Si", 0.7493, 0.2473, 0.0862], ["Si", 0.5028, 0.4986, 0.087], ["Si", 0.752, 0.7486, 0.086], ["Si", 0.1272, 0.3801, 0.0405], ["Si", 0.3751, 0.1276, 0.042], ["Si", 0.1287, 0.8766, 0.0415], ["Si", 0.3768, 0.6275, 0.0465], ["Si", 0.6249, 0.3724, 0.0425], ["Si", 0.8798, 0.127, 0.0428], ["Si", 0.6305, 0.8773, 0.043], ["Si", 0.8806, 0.6292, 0.041], ["Si", 0.9854, 0.268, 0.9983], ["Si", 0.2801, 0.9758, 0.9992], ["Si", 0.9865, 0.7757, 0.9963], ["Si", 0.27, 0.4997, 0.9997], ["Si", 0.4695, 0.2806, 0.9993], ["Si", 0.7743, 0.9842, 0.0001], ["Si", 0.4856, 0.7648, 0.0039], ["Si", 0.7771, 0.474, 0.0029], ["O", 0.7786, 0.7845, 0.4811], ["Ta", 0.3168, 0.8637, 0.6123], ["O", 0.5873, 0.1971, 0.8761], ["O", 0.9509, 0.0974, 0.6079], ["O", 0.0314, 0.2168, 0.9532], ["O", 0.7137, 0.3329, 0.6616], ["La", 0.679, 0.8378, 0.6262], ["O", 0.2748, 0.3757, 0.9082], ["O", 0.3218, 0.7766, 0.6637], ["O", 0.8824, 0.1708, 0.6892], ["La", 0.9185, 0.9071, 0.8999], ["Ta", 0.0026, 0.2448, 0.7249], ["O", 0.2253, 0.5773, 0.9571], ["O", 0.3438, 0.1563, 0.7865], ["O", 0.0305, 0.2026, 0.7826], ["Ta", 0.2038, 0.5854, 0.7624], ["Ta", 0.4146, 0.2928, 0.8976], ["O", 0.6174, 0.1197, 0.4483], ["La", 0.1263, 0.4926, 0.6001], ["O", 0.8091, 0.5034, 0.5371], ["Ta", 0.4006, 0.3118, 0.7737], ["O", 0.5199, 0.3631, 0.5502], ["O", 0.2399, 0.8085, 0.9045], ["O", 0.2881, 0.7618, 0.4797], ["O", 0.7554, 0.5616, 0.8679], ["O", 0.9603, 0.4349, 0.4733], ["O", 0.7797, 0.2638, 0.4817], ["O", 0.7216, 0.0366, 0.954], ["O", 0.2676, 0.4756, 0.5445], ["O", 0.1571, 0.9415, 0.6158], ["Ta", 0.9913, 0.8545, 0.6053], ["O", 0.5301, 0.47, 0.9008], ["O", 0.7187, 0.0035, 0.5403], ["O", 0.9105, 0.3701, 0.8542], ["O", 0.693, 0.0866, 0.6337], ["O", 0.3177, 0.1597, 0.8817], ["O", 0.547, 0.6978, 0.9631], ["Ta", 0.654, 0.6333, 0.9193], ["O", 0.7617, 0.7597, 0.915], ["Ta", 0.3949, 0.8405, 0.5192], ["Ta", 0.8406, 0.9062, 0.5212], ["O", 0.1828, 0.7435, 0.788], ["O", 0.2898, 0.3094, 0.4664], ["O", 0.566, 0.0432, 0.77], ["La", 0.0881, 0.2582, 0.8868], ["O", 0.5351, 0.5691, 0.8067], ["O", 0.026, 0.3171, 0.5469], ["O", 0.0575, 0.7018, 0.6075], ["O", 0.921, 0.4464, 0.6277], ["O", 0.8197, 0.4712, 0.7879], ["Ta", 0.4213, 0.7814, 0.7158], ["Ta", 0.9167, 0.5678, 0.7489], ["O", 0.7281, 0.5217, 0.9575], ["La", 0.6976, 0.3473, 0.8309], ["O", 0.277, 0.4358, 0.7822], ["Ta", 0.1573, 0.6534, 0.9071], ["O", 0.5401, 0.7673, 0.5351], ["O", 0.2361, 0.0226, 0.9531], ["La", 0.6528, 0.1738, 0.7182], ["O", 0.6271, 0.6234, 0.4508], ["La", 0.519, 0.1389, 0.5759], ["O", 0.8669, 0.9043, 0.8219], ["O", 0.292, 0.4567, 0.6471], ["Ta", 0.2754, 0.9762, 0.8927], ["O", 0.3804, 0.8652, 0.9917], ["O", 0.9691, 0.7439, 0.7417], ["Ta", 0.9176, 0.0746, 0.8062], ["Ta", 0.4117, 0.9861, 0.7816], ["Ta", 0.8766, 0.3562, 0.5222], ["O", 0.4756, 0.9323, 0.6171], ["Ta", 0.293, 0.2941, 0.6595], ["O", 0.3367, 0.9731, 0.5529], ["O", 0.3752, 0.3952, 0.9898], ["O", 0.2772, 0.6008, 0.8633], ["O", 0.6818, 0.591, 0.6169], ["O", 0.7854, 0.2698, 0.5727], ["O", 0.9371, 0.3968, 0.7227], ["O", 0.3461, 0.9423, 0.7274], ["O", 0.5716, 0.7811, 0.6907], ["O", 0.7919, 0.1514, 0.7763], ["O", 0.3557, 0.9468, 0.8372], ["La", 0.1355, 0.1257, 0.5634], ["O", 0.0337, 0.741, 0.9481], ["O", 0.5758, 0.3088, 0.7698], ["O", 0.4612, 0.9512, 0.4765], ["O", 0.0942, 0.56, 0.7195], ["O", 0.1147, 0.0194, 0.8778], ["O", 0.6725, 0.9476, 0.8679], ["O", 0.4684, 0.4824, 0.4808], ["O", 0.9023, 0.1214, 0.862], ["O", 0.4369, 0.3635, 0.8388], ["O", 0.878, 0.3705, 0.9901], ["O", 0.482, 0.8145, 0.7754], ["O", 0.926, 0.989, 0.4735], ["O", 0.1562, 0.2498, 0.7017], ["Ta", 0.3675, 0.3661, 0.5189], ["O", 0.1204, 0.6129, 0.4486], ["Ta", 0.6046, 0.049, 0.9068], ["O", 0.8363, 0.7975, 0.5706], ["O", 0.8779, 0.8694, 0.6487], ["O", 0.171, 0.2642, 0.6178], ["O", 0.4967, 0.2307, 0.9508], ["O", 0.8006, 0.5869, 0.7021], ["Ta", 0.4438, 0.5518, 0.855], ["La", 0.6127, 0.5622, 0.5416], ["La", 0.661, 0.7674, 0.8191], ["O", 0.4222, 0.2056, 0.6348], ["O", 0.8619, 0.6787, 0.8025], ["O", 0.0481, 0.9656, 0.7818], ["O", 0.3513, 0.6292, 0.733], ["O", 0.4563, 0.98, 0.9163], ["O", 0.0238, 0.7351, 0.8595], ["O", 0.5309, 0.6963, 0.8763], ["Ta", 0.013, 0.8001, 0.7961], ["O", 0.1215, 0.1281, 0.4517], ["O", 0.333, 0.2125, 0.5434], ["O", 0.0027, 0.9377, 0.5481], ["O", 0.042, 0.5234, 0.8931], ["Ta", 0.7772, 0.4914, 0.6522], ["Ta", 0.8238, 0.1918, 0.6251], ["Ta", 0.9234, 0.5406, 0.8465], ["O", 0.3195, 0.7445, 0.5703], ["O", 0.3945, 0.2998, 0.7148], ["O", 0.8855, 0.8884, 0.9838], ["O", 0.0482, 0.5412, 0.7986]]}, "structure_after_r2scan": {"lattice_angstrom": [[10.88, 0.0, 0.0], [0.0, 10.88, 0.0], [0.0, 0.0, 31.364]], "sites_fractional": [["Si", 0.0146, 0.0307, 0.4342], ["Si", 0.227, 0.227, 0.4317], ["Si", 0.0163, 0.5093, 0.4339], ["Si", 0.2224, 0.7146, 0.4334], ["Si", 0.5189, 0.0188, 0.4314], ["Si", 0.7257, 0.2239, 0.435], ["Si", 0.5229, 0.5222, 0.4328], ["Si", 0.733, 0.7287, 0.4338], ["Si", 0.1225, 0.3714, 0.3897], ["Si", 0.3718, 0.1214, 0.3899], ["Si", 0.1209, 0.8739, 0.3949], ["Si", 0.3739, 0.6225, 0.3904], ["Si", 0.6248, 0.3724, 0.392], ["Si", 0.8739, 0.1298, 0.3898], ["Si", 0.6268, 0.8732, 0.391], ["Si", 0.8757, 0.6215, 0.3917], ["Si", 0.9973, 0.2516, 0.3457], ["Si", 0.2471, 0.9942, 0.3478], ["Si", 0.9983, 0.7509, 0.3483], ["Si", 0.2504, 0.4961, 0.3467], ["Si", 0.4974, 0.2502, 0.3474], ["Si", 0.7518, 0.9985, 0.3471], ["Si", 0.4984, 0.7508, 0.3471], ["Si", 0.7501, 0.4975, 0.3476], ["Si", 0.125, 0.125, 0.3035], ["Si", 0.375, 0.375, 0.3035], ["Si", 0.125, 0.625, 0.3035], ["Si", 0.375, 0.875, 0.3035], ["Si", 0.625, 0.125, 0.3035], ["Si", 0.875, 0.375, 0.3035], ["Si", 0.625, 0.625, 0.3035], ["Si", 0.875, 0.875, 0.3035], ["Si", 0.0, 0.0, 0.2602], ["Si", 0.25, 0.25, 0.2602], ["Si", 0.0, 0.5, 0.2602], ["Si", 0.25, 0.75, 0.2602], ["Si", 0.5, 0.0, 0.2602], ["Si", 0.75, 0.25, 0.2602], ["Si", 0.5, 0.5, 0.2602], ["Si", 0.75, 0.75, 0.2602], ["Si", 0.125, 0.375, 0.2168], ["Si", 0.375, 0.125, 0.2168], ["Si", 0.125, 0.875, 0.2168], ["Si", 0.375, 0.625, 0.2168], ["Si", 0.625, 0.375, 0.2168], ["Si", 0.875, 0.125, 0.2168], ["Si", 0.625, 0.875, 0.2168], ["Si", 0.875, 0.625, 0.2168], ["Si", 0.0, 0.25, 0.1734], ["Si", 0.25, 0.0, 0.1734], ["Si", 0.0, 0.75, 0.1734], ["Si", 0.25, 0.5, 0.1734], ["Si", 0.5, 0.25, 0.1734], ["Si", 0.75, 0.0, 0.1734], ["Si", 0.5, 0.75, 0.1734], ["Si", 0.75, 0.5, 0.1734], ["Si", 0.125, 0.125, 0.1301], ["Si", 0.375, 0.375, 0.1301], ["Si", 0.125, 0.625, 0.1301], ["Si", 0.375, 0.875, 0.1301], ["Si", 0.625, 0.125, 0.1301], ["Si", 0.875, 0.375, 0.1301], ["Si", 0.625, 0.625, 0.1301], ["Si", 0.875, 0.875, 0.1301], ["Si", 0.0018, 0.0004, 0.0864], ["Si", 0.2468, 0.2519, 0.0854], ["Si", 0.003, 0.5019, 0.0856], ["Si", 0.2473, 0.7512, 0.0869], ["Si", 0.5002, 0.0041, 0.0863], ["Si", 0.7492, 0.2474, 0.0867], ["Si", 0.5016, 0.4992, 0.0873], ["Si", 0.7506, 0.7496, 0.0865], ["Si", 0.1262, 0.3797, 0.0398], ["Si", 0.3726, 0.1267, 0.0419], ["Si", 0.1273, 0.8781, 0.0418], ["Si", 0.3781, 0.6284, 0.046], ["Si", 0.6233, 0.3717, 0.0434], ["Si", 0.8797, 0.1282, 0.0432], ["Si", 0.6266, 0.8774, 0.0438], ["Si", 0.879, 0.6297, 0.042], ["Si", 0.9824, 0.2687, 0.9978], ["Si", 0.2783, 0.975, 0.9986], ["Si", 0.9797, 0.7804, 0.9985], ["Si", 0.2699, 0.5003, 0.0001], ["Si", 0.4682, 0.2807, 0.0003], ["Si", 0.7683, 0.9876, 0.0024], ["Si", 0.4858, 0.7661, 0.0028], ["Si", 0.7756, 0.4739, 0.0052], ["O", 0.7859, 0.7817, 0.4791], ["Ta", 0.3348, 0.8648, 0.6074], ["O", 0.5767, 0.2063, 0.8759], ["O", 0.9764, 0.1066, 0.6072], ["O", 0.0221, 0.2177, 0.9518], ["O", 0.6967, 0.3576, 0.6577], ["La", 0.6944, 0.8499, 0.6262], ["O", 0.2609, 0.3778, 0.9124], ["O", 0.3387, 0.7932, 0.6615], ["O", 0.9048, 0.1951, 0.6892], ["La", 0.9012, 0.9086, 0.901], ["Ta", 0.0312, 0.2426, 0.7264], ["O", 0.223, 0.5831, 0.9588], ["O", 0.3317, 0.1772, 0.7877], ["O", 0.0395, 0.1862, 0.783], ["Ta", 0.202, 0.6067, 0.7585], ["Ta", 0.4044, 0.303, 0.9004], ["O", 0.619, 0.1224, 0.4479], ["La", 0.1348, 0.466, 0.5998], ["O", 0.825, 0.491, 0.5474], ["Ta", 0.3969, 0.3312, 0.7768], ["O", 0.5425, 0.3746, 0.5499], ["O", 0.234, 0.8135, 0.9045], ["O", 0.2896, 0.7551, 0.4781], ["O", 0.7496, 0.5152, 0.8724], ["O", 0.9576, 0.4414, 0.475], ["O", 0.7779, 0.2703, 0.4811], ["O", 0.7141, 0.0425, 0.9567], ["O", 0.2809, 0.4568, 0.5477], ["O", 0.1637, 0.9195, 0.611], ["Ta", 0.0049, 0.8298, 0.6006], ["O", 0.5135, 0.4747, 0.903], ["O", 0.7255, 0.9981, 0.5437], ["O", 0.9368, 0.3858, 0.8421], ["O", 0.7182, 0.1002, 0.638], ["O", 0.3083, 0.1668, 0.884], ["O", 0.5499, 0.7027, 0.9614], ["Ta", 0.645, 0.6181, 0.9182], ["O", 0.7586, 0.7387, 0.9039], ["Ta", 0.3996, 0.8378, 0.5144], ["Ta", 0.8442, 0.9027, 0.5204], ["O", 0.1677, 0.7573, 0.7865], ["O", 0.2946, 0.2981, 0.4703], ["O", 0.5495, 0.0717, 0.7668], ["La", 0.0853, 0.2577, 0.8857], ["O", 0.4888, 0.5823, 0.8032], ["O", 0.035, 0.3046, 0.545], ["O", 0.0567, 0.6698, 0.6018], ["O", 0.9266, 0.3879, 0.6266], ["O", 0.7872, 0.4666, 0.7716], ["Ta", 0.4284, 0.8034, 0.715], ["Ta", 0.9079, 0.5577, 0.7472], ["O", 0.7215, 0.5247, 0.9607], ["La", 0.725, 0.3171, 0.828], ["O", 0.2615, 0.4448, 0.775], ["Ta", 0.1474, 0.6615, 0.9101], ["O", 0.551, 0.7687, 0.5257], ["O", 0.2312, 0.0236, 0.9529], ["La", 0.6181, 0.2064, 0.7103], ["O", 0.6327, 0.6207, 0.4492], ["La", 0.5701, 0.1602, 0.5782], ["O", 0.8595, 0.9035, 0.8256], ["O", 0.2967, 0.4434, 0.6493], ["Ta", 0.2666, 0.9825, 0.8919], ["O", 0.3789, 0.8651, 0.9901], ["O", 0.9142, 0.7396, 0.7463], ["Ta", 0.9133, 0.07, 0.8039], ["Ta", 0.4004, 0.0081, 0.7802], ["Ta", 0.883, 0.3497, 0.523], ["O", 0.4898, 0.9445, 0.6092], ["Ta", 0.316, 0.2815, 0.6606], ["O", 0.3213, 0.9596, 0.5478], ["O", 0.3756, 0.396, 0.9884], ["O", 0.2587, 0.6025, 0.8648], ["O", 0.6882, 0.6077, 0.6122], ["O", 0.79, 0.2532, 0.5707], ["O", 0.996, 0.4033, 0.7314], ["O", 0.3417, 0.9595, 0.7257], ["O", 0.581, 0.8066, 0.6905], ["O", 0.7906, 0.1468, 0.7739], ["O", 0.3464, 0.9618, 0.8364], ["La", 0.1527, 0.1123, 0.5588], ["O", 0.028, 0.75, 0.95], ["O", 0.5706, 0.3224, 0.7762], ["O", 0.4576, 0.9558, 0.4735], ["O", 0.0964, 0.601, 0.7152], ["O", 0.1036, 0.0224, 0.8771], ["O", 0.6738, 0.9616, 0.8731], ["O", 0.4755, 0.4777, 0.4795], ["O", 0.8888, 0.1389, 0.8578], ["O", 0.4077, 0.3738, 0.8416], ["O", 0.8744, 0.3712, 0.9901], ["O", 0.483, 0.8401, 0.7751], ["O", 0.9266, 0.9948, 0.4742], ["O", 0.1836, 0.2278, 0.7011], ["Ta", 0.3872, 0.3579, 0.52], ["O", 0.1187, 0.6139, 0.4484], ["Ta", 0.5947, 0.0641, 0.9102], ["O", 0.8426, 0.7869, 0.5676], ["O", 0.8999, 0.8618, 0.6447], ["O", 0.2096, 0.2386, 0.6154], ["O", 0.4952, 0.2287, 0.9514], ["O", 0.8329, 0.5678, 0.6894], ["Ta", 0.4249, 0.5587, 0.855], ["La", 0.6284, 0.574, 0.537], ["La", 0.6493, 0.7879, 0.8232], ["O", 0.4671, 0.209, 0.6435], ["O", 0.8352, 0.6745, 0.8156], ["O", 0.0256, 0.9491, 0.7774], ["O", 0.3522, 0.6546, 0.7317], ["O", 0.4501, 0.9854, 0.9154], ["O", 0.0185, 0.7323, 0.8627], ["O", 0.5254, 0.6941, 0.8759], ["Ta", 0.991, 0.7867, 0.7977], ["O", 0.1247, 0.1263, 0.4522], ["O", 0.3732, 0.2022, 0.5449], ["O", 0.0084, 0.9284, 0.5466], ["O", 0.0238, 0.5301, 0.9023], ["Ta", 0.7866, 0.4899, 0.6403], ["Ta", 0.8569, 0.2033, 0.6261], ["Ta", 0.9162, 0.5519, 0.8543], ["O", 0.3519, 0.7365, 0.5698], ["O", 0.413, 0.3021, 0.7169], ["O", 0.8741, 0.8874, 0.9845], ["O", 0.029, 0.5728, 0.7963]]}, "definitions": "The barrier for holes is the channel's valence edge less the insulator's, and that for electrons is the insulator's conduction edge less the channel's. By our own rule, the glass's valence edge passes over one filled level for every 20 anions, which in oxides usually puts it 0.2 to 0.7 eV under the highest, and with nitrogen can put it further. Its conduction edge passes over up to as many empty levels that are spread over fewer than ten atoms.", "run_times": ["r²SCAN and HSE06 on the channel's crystal in our DFT code (8 atoms): 26 s on 16 vCPUs (Intel Xeon).", "melt, quench and vibrations of the glass with PET-MAD, 6 runs (96 atoms): 793 to 2,011 s each on 4 vCPUs (AMD EPYC, Intel Xeon).", "r²SCAN relaxation of the glass in our DFT code, 6 runs (96 atoms): 142 to 574 s each on 16 vCPUs (AMD EPYC, Intel Xeon).", "levels of the glass in our DFT code, once with HSE06 and twice with dielectric-dependent PBE0, 6 runs (96 atoms): 222 to 411 s each on 16 vCPUs (AMD EPYC, Intel Xeon).", "melt and quench of the insulator on the channel with PET-MAD, 10 runs (213 atoms): 1,100 to 1,289 s each on 16 vCPUs (AMD EPYC).", "r²SCAN relaxation of the stack in our DFT code, 10 runs (213 atoms): 117 to 407 s each on 16 vCPUs (AMD EPYC, Intel Xeon)."]}